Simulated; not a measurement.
{"formula": "SrY3(BO3)4", "space_group": "R32", "property": "magnetic ground state among collinear orders", "method": {"name": "r²SCAN", "program": "dft", "known_error": "On oxides and halides that come out as metals without a U in our tests, it told rightly whether a magnet has a net moment or is an antiferromagnet in 25 of 44, and gave moments to 32 of 38 that have no magnetic order. Its competing phases and elements may have used one too. Put on one zero, their energies agreed within 0.13 meV per atom in nine of ten, but about one magnetic run in fifty ended in another state."}, "notes": ["The moments are spins alone, and a site's is that within a sphere whose radius is about 0.4 of its atom's shortest bond.", "A label such as O1 counts that element's sites, in the structure's order.", "Without a U, r²SCAN can turn an insulating oxide or halide with moments into a metal.", "r²SCAN can give a metal moments that are too large, or that the real one lacks, and can choose the wrong order."], "caution": "Some of these results are doubtful; see the notes after them.", "values": {"magnetic_order": "ferromagnetic", "kind_of_order_is_decided_in_this_method": false, "net_moment_μB_per_formula_unit": 1.0, "magnetisation_T": 0.045, "site_moments_μB": {"O1": 0.06, "O3": 0.07}, "spin_polarisation_at_fermi_level_percent": -100, "whole_band_gap_of_the_insulating_spin_eV": 5.67, "list_of_orders": [{"order": "parallel spins", "energy_meV_per_magnetic_atom": 0}, {"order": "no moments", "energy_meV_per_magnetic_atom": 6.9}]}, "structure": {"cell": {"a": 10.194, "c": 8.619}, "sites": [["Sr", "3a", 0, 0, 0], ["Y", "9d", 0.5399, 0, 0], ["B", "3b", 0, 0, 0.5], ["B", "9e", 0.4583, 0, 0.5], ["O", "9e", 0.5935, 0, 0.5], ["O", "9e", 0.8651, 0, 0.5], ["O", "18f", 0.007, 0.2053, 0.1809]], "relaxed_in": "r²SCAN", "starting_structure": "a calculated one from the Alexandria database"}, "ground_state": {"method": "r²SCAN", "program": "dft", "energy_above_hull_meV_per_atom": 81}, "notes_on_the_results": {"notes": ["By their coarse meshes of k-points, the list's energies can be several meV off.", "The polarisation is averaged over about 0.1 eV, and is negative since it favours the minority spin.", "The magnetic order is undecided, since no order with opposed spins was tried. The values are for parallel spins.", "This is the lowest state found from two collinear starts. The list's distances and energies, per magnetic atom, are from rougher runs with fewer k-points, on the structure relaxed from parallel spins. With the two compared states relaxed and with the full k-points, the best other state lies 6.8 meV per magnetic atom higher. The atoms that count as magnetic here are 3/4 of the O.", "The ground state's Fermi level lies about 0.2 eV below a gap of about 5.3 eV, with 1 hole between them for every 20 atoms. A functional without exact exchange, or a high symmetry, can spread out a carrier that the real crystal traps. It is a half-metal, with its gap in the majority spin."]}}